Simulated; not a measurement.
{"formula": "Mg3HgS4", "space_group": "Pmn2_1", "property": "dielectric response", "method": {"name": "r²SCAN perturbation theory, at 0 K", "program": "dft", "known_error": "In our tests against measurements, in r²SCAN, electronic permittivities of main-group and closed-shell compounds were typically 4% too high (65 crystals), and static ones under 20 were 4% off (85, mostly measured at room temperature)."}, "notes": ["The indices and the reflectance, at normal incidence, hold well below the gap and above the vibrations, and the polarisability is by Clausius and Mossotti's relation. A single permittivity is a mean over directions, and the single index and the reflectance follow from the mean electronic permittivity. The principal indices are listed lowest first, and the birefringence is their spread.", "Tensors have x along a and y in the plane of a and b, and a Born tensor is that of the atom at its site's listed position, with a row for each direction of the field. An element's sites are numbered in the structure's order.", "The listed frequencies are harmonic, at Γ and transverse, with each degenerate set given once. Stability away from Γ wasn't calculated.", "The static permittivity is for a cell that keeps its shape, so it leaves out any part from a piezoelectric strain.", "The values leave out spin–orbit coupling.", "The remaining notes are on the crystal's structure and ground state.", "The gap in r²SCAN is typically 20 to 30% too narrow, by our tests."], "values": {"static_permittivity": 8.31, "electronic_permittivity": 4.52, "ionic_permittivity": 3.79, "refractive_index": 2.13, "principal_refractive_indices": [2.109, 2.131, 2.137], "birefringence": 0.028, "reflectance_below_the_gap": 0.13, "electronic_polarisability_Å3_per_formula_unit": 24.2, "static_permittivity_tensor": [[8.19, 0, 0], [0, 8.0, 0], [0, 0, 8.73]], "electronic_permittivity_tensor": [[4.54, 0, 0], [0, 4.45, 0], [0, 0, 4.56]], "born_charges_e": [{"site": "Mg1", "mean": 1.93, "tensor": [[2.07, 0, 0], [0, 1.74, 0.18], [0, -0.32, 1.97]]}, {"site": "Mg2", "mean": 1.96, "tensor": [[1.84, -0.15, 0.26], [0.31, 2.04, -0.07], [-0.27, 0.18, 1.99]]}, {"site": "Hg", "mean": 2.31, "tensor": [[2.33, 0, 0], [0, 2.21, 0.02], [0, 0.02, 2.4]]}, {"site": "S1", "mean": -2.01, "tensor": [[-1.86, 0, 0], [0, -2.13, -0.11], [0, -0.02, -2.05]]}, {"site": "S2", "mean": -1.99, "tensor": [[-1.88, 0, 0], [0, -1.88, 0], [0, -0.01, -2.22]]}, {"site": "S3", "mean": -2.07, "tensor": [[-2.17, 0.18, 0.09], [-0.03, -2.02, -0.06], [0.07, 0, -2.03]]}], "infrared_active_frequencies_cm-1": [39, 46, 63, 70, 74, 99, 122, 123, 152, 157, 198, 207, 213, 222, 235, 237, 258, 264, 271, 274, 277, 303, 304, 317, 329, 336, 338, 339, 340, 340, 342, 344, 345, 348, 357], "permittivity_that_each_adds": [0.0, 0.0, 0.27, 0.4, 0.3, 0.0, 0.01, 0.0, 0.02, 0.0, 0.0, 0.02, 0.22, 0.0, 0.24, 0.0, 0.3, 0.01, 0.01, 0.0, 0.02, 0.22, 0.27, 0.05, 0.0, 0.07, 0.38, 0.0, 0.12, 0.23, 0.01, 0.36, 0.13, 0.01, 0.12], "other_optical_frequencies_cm-1": [37, 82, 115, 142, 187, 238, 333, 337, 340, 346], "highest_polar_longitudinal_frequency_cm-1": 413}, "structure": {"cell": {"a": 8.114, "b": 7.025, "c": 6.585}, "sites": [["Mg", "2a", 0, 0.1684, 0], ["Mg", "4b", 0.2501, 0.6662, 0.0005], ["Hg", "2a", 0, 0.8333, 0.4975], ["S", "2a", 0, 0.1791, 0.6277], ["S", "2a", 0, 0.8351, 0.1064], ["S", "4b", 0.2413, 0.3389, 0.1282]], "relaxed_in": "r²SCAN", "starting_structure": "a calculated one from the Alexandria database"}, "ground_state": {"method": "r²SCAN", "program": "dft", "energy_above_hull_meV_per_atom": 29, "magnetic_order": "none"}, "notes_on_the_results": {"notes": ["Of the 3.79 that the ions add to the mean permittivity, 0.40 comes from the vibration at 70 cm⁻¹ (kinetic energy 45% Hg, 31% S and 25% Mg), 0.38 from that at 338 cm⁻¹ (51% Mg and 49% S) and 0.36 from that at 344 cm⁻¹ (55% Mg and 45% S). The lowest vibration that adds 0.1 or more is at 63 cm⁻¹ (41% Hg, 33% S and 26% Mg), and adds 0.27. The polar vibrations' mean frequency, weighted by what each adds and taken over inverse squares, is 126 cm⁻¹.", "The lowest optical vibration's kinetic energy is 87% Hg, and the highest one's 60% Mg and 40% S."]}, "run_times": {"this_property": ["r²SCAN DFPT Γ-point phonons, permittivity and Born charges with their ground state (16 atoms, 48 k-points, further k-points of its own for the field's response): 66 s on 16 vCPUs (AMD EPYC)."]}}